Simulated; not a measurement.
{"formula": "Zr2Ti4Zn3N3", "space_group": "C2/c", "property": "orbital make-up of the electronic states", "method": {"name": "r²SCAN, with Löwdin's projections of the states", "program": "our DFT code", "known_error": "In our tests on 61 crystals, our DFT code and VASP agreed within 0.05 eV on a centre and 1 point on a share nine times in ten, but another choice of orbitals often changes a share by 10 to 60% of itself, and typically moves a centre by 0.1 eV, or by 0.3 for an early metal's d and 0.7 for a metal's p."}, "notes": ["Our DFT code projects the states on free atoms' orbitals, made orthogonal by Löwdin's method, and our own script averages over energy, so counts and shares are approximate.", "A shell's centre is the mean energy of the middle 80% of its filled states, over all its element's atoms, and its marks are the means around their 10% and 90% points. Its count includes its share of the bonds, so a formally empty shell has one too.", "What a shell has below the lowest energy that is counted, as in the 2s bands of N, O and F, is left out, so its count can be short.", "In our tests against measurement (in arXiv:1505.05245 and arXiv:2007.11150), r²SCAN put the d states of Zn and Cd 1.6 to 3.2 eV too high.", "Energies are from the Fermi level, and states are counted down to −12 eV, or −17 for Zn 3d. A shell may have gaps between its marks, so its centre is a mean and needn't be a level. Weight in a distant band can pull a mark far out, and the centre too.", "Densities of states are of both spins, and are converged to about 5%, except beside narrow peaks and in dips. Those at the Fermi level are averaged over about 0.1 eV, so beside a steep edge they take in its tail.", "The rest of the states lies in shells that aren't named, such as most elements' outer s, or in no orbital, as between the atoms. Most metals' empty p shells aren't projected on, so their neighbours' counts and shares take in part of that weight."], "caution": "The crystal's structure or ground state is in some doubt; see the notes after the results.", "values": {"filled_shells": {"Zr 4d": {"electrons_per_atom": 3.0, "centre_eV": -2.36, "lower_mark_eV": -6.0, "upper_mark_eV": -0.4}, "Ti 3d": {"electrons_per_atom": 2.8, "centre_eV": -2.44, "lower_mark_eV": -6.0, "upper_mark_eV": -0.4}, "Zn 3d": {"electrons_per_atom": 9.9, "centre_eV": -7.13, "lower_mark_eV": -7.6, "upper_mark_eV": -6.7}, "N 2p": {"electrons_per_atom": 4.1, "centre_eV": -5.37, "lower_mark_eV": -6.5, "upper_mark_eV": -4.3}}, "states_at_the_fermi_level_per_eV_per_atom": 0.45, "mean_states_per_eV_per_atom_in_ranges_from_the_fermi_level": {"−1.5 to 0 eV": 0.6, "−0.3 to 0 eV": 0.41, "0 to 0.3 eV": 0.47, "0 to 1.5 eV": 0.5}, "shares_at_the_fermi_level_percent": {"Ti 3d": 60, "Zr 4d": 23, "N 2p": 3, "Zn 3d": 1, "the rest": 12}, "states_at_the_fermi_level_per_eV_per_atom_of_its_element": {"Zr 4d": 0.64, "Ti 3d": 0.82, "Zn 3d": 0.018, "N 2p": 0.06}}, "structure": {"cell": {"a": 9.171, "b": 5.29, "c": 13.723, "beta": 102.97}, "sites": [["Zr", "8f", 0.044, 0.0817, 0.8876], ["Ti", "8f", 0.1094, 0.4097, 0.0792], ["Ti", "8f", 0.2269, 0.4196, 0.4209], ["Zn", "4e", 0, 0.4357, 0.25], ["Zn", "8f", 0.2402, 0.1559, 0.2507], ["N", "4c", 0.25, 0.25, 0], ["N", "8f", 0.0835, 0.2506, 0.5001]], "relaxed_in": "r²SCAN", "starting_structure": "a calculated one from the Open Quantum Materials Database"}, "ground_state": {"method": "r²SCAN", "program": "our DFT code", "energy_above_hull_meV_per_atom": 0, "magnetic_order": "ferromagnetic", "kind_of_order_is_decided_in_this_method": false}, "notes_on_the_results": {"notes": ["Within 1.5 eV of the Fermi level the density of states, per eV and atom and averaged over about 0.1 eV, is highest (0.82) at −1.00 eV. It stays above half of that from −1.98 to −0.23 eV, which reaches beyond those 1.5 eV. Within 1.5 eV of the Fermi level it is lowest (0.39) at −0.15 eV.", "The remaining notes are on the crystal's structure and ground state.", "The magnetic order is undecided, since a rougher run with opposed spins, which are slight within the atomic spheres, ended near or below parallel spins and wasn't followed up. DFT often gives a metal weak moments that the real one lacks, so this one's may not be real."]}, "run_times": {"this_property": ["Our DFT code, r²SCAN single point with density of states (24 atoms, 8×8×8 k-mesh, 15×15×15 k-mesh for the density of states, spin-polarised): 9.1 min on 16 vCPUs (AMD EPYC)."]}}